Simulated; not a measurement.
{"formula": "V2O5", "space_group": "Pnma", "property": "electric field gradients and quadrupole couplings", "method": {"name": "r²SCAN", "program": "dft", "known_error": "In our tests on 74 crystals, 83 quadrupole couplings of various elements lay typically 10% from the measured ones, and within 25% four times in five, though small ones can be far off."}, "notes": ["The gradients are for atoms at rest. Vzz is the tensor's principal value of largest size. A coupling is the size of eQVzz/h, for the isotope's tabulated quadrupole moment Q (Stone, IAEA, INDC(NDS)-0833, 2021). A site's number counts its element's sites in the structure's order.", "The remaining notes are on the crystal's structure and ground state.", "A crystal with this formula and space group has been made, but this one began from another, predicted structure, and needn't have the same arrangement of atoms.", "The gap in r²SCAN is typically 20 to 30% too narrow, by our tests."], "caution": "The crystal's structure or ground state is in some doubt; see the notes after the results.", "values": {"sites": {"V1": {"Vzz_1e21_V_per_m2": 2.06, "asymmetry": 0.73, "Vzz_axis": "towards a neighbouring O", "isotope": "51V", "quadrupole_coupling_size_MHz": 2.59, "highest_NQR_line_MHz": 0.523}, "V2": {"Vzz_1e21_V_per_m2": -1.89, "asymmetry": 0.48, "Vzz_axis": "along b", "isotope": "51V", "quadrupole_coupling_size_MHz": 2.37, "highest_NQR_line_MHz": 0.496}, "O1": {"Vzz_1e21_V_per_m2": 0.96, "asymmetry": 0.58, "isotope": "17O", "quadrupole_coupling_size_MHz": 0.595, "highest_NQR_line_MHz": 0.169}, "O2": {"Vzz_1e21_V_per_m2": 3.4, "asymmetry": 0.25, "isotope": "17O", "quadrupole_coupling_size_MHz": 2.11, "highest_NQR_line_MHz": 0.625}, "O3": {"Vzz_1e21_V_per_m2": 4.22, "asymmetry": 0.18, "isotope": "17O", "quadrupole_coupling_size_MHz": 2.61, "highest_NQR_line_MHz": 0.779}, "O4": {"Vzz_1e21_V_per_m2": 4.14, "asymmetry": 0.49, "isotope": "17O", "quadrupole_coupling_size_MHz": 2.57, "highest_NQR_line_MHz": 0.738}}}, "structure": {"cell": {"a": 7.952, "b": 6.455, "c": 7.514}, "sites": [["V", "4c", 0.1193, 0.25, 0.1185], ["V", "4c", 0.3257, 0.25, 0.7349], ["O", "4c", 0.1394, 0.25, 0.6637], ["O", "4c", 0.2889, 0.25, 0.9782], ["O", "4c", 0.4464, 0.25, 0.5112], ["O", "8d", 0.1229, 0.0314, 0.2475]], "relaxed_in": "r²SCAN", "starting_structure": "a calculated one from the Materials Project"}, "ground_state": {"method": "r²SCAN", "program": "dft", "energy_above_hull_meV_per_atom": 19, "magnetic_order": "none"}, "notes_on_the_results": {"notes": ["By Löwdin's projections, V1's d orbitals hold 3.23 electrons, and dxy + dx²−y² − (dxz + dyz)/2 − dz² is +0.06, with z along the axis of Vzz; V2's d orbitals hold 3.18 electrons, and dxy + dx²−y² − (dxz + dyz)/2 − dz² is +0.13, with z along the axis of Vzz. These counts move charge from anions to cations, so they compare only between sites with like neighbours, and to about 0.03 electron. A positive imbalance makes Vzz more positive, but uneven p orbitals, which aren't counted, often outweigh it.", "The remaining notes are on the crystal's structure and ground state.", "The crystal lies 19 meV per atom above another structure of this formula, one from our own calculations in space group P4/n.", "Another structure of this formula, a measured one (COD 2020756) in space group Pmmn, lies 7 meV per atom below the crystal."]}, "run_times": {"this_property": ["r²SCAN single point with electric field gradients (28 atoms, 120 k-points): 13 s on 16 vCPUs (AMD EPYC).", "r²SCAN single point (28 atoms, 120 k-points): 10 s on 16 vCPUs (AMD EPYC).", "Together these used 6.1 vCPU-minutes."]}}